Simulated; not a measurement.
{"material": "amorphous SiO₂/largely crystalline HfO₂ with an oxide layer of 50% Bi and 50% Zr", "family": "dipole layers between amorphous silica and largely crystalline hafnia", "design": {"dopant": "Bi", "codopant": "Zr", "share": 50}, "added_cations_1e14_per_cm2": {"Bi": 3.63, "Zr": 3.63}, "method": "Learned potentials made this structure. NEP89 quenched the two films, and PET-MAD relaxed them, and then, with every mass set to 25 u, melted the middle of the stack at 5000 K, held it at 3200 K for 4.5 ps, cooled it to 1400 K in 9 ps and then to 100 K, and relaxed it. r²SCAN at 500 eV (PAW, Γ point, dipole correction) then relaxed it for up to 12 steps, towards 0.12 eV/Å. Atoms tagged 0 stayed where the potentials put them, and those tagged 2 moved as one body. The undoped stacks' and crystalline oxides' values were calculated beforehand in the DFT code, with the same PAW files. A threshold shift is the vacuum step of a blank, which is the same stack with a layer of HfO₂, less this stack's.", "check_against_measurements": "This method missed its check: for six elements, differences between mean shifts were 0.32 V off, where 0.25 was allowed and predicting no change gives 0.44. That supports a large change's direction, and not its size. The other quantities are unchecked. No measured shift was compared for Bi. No measured shift was compared for Zr.", "limits": "There is no silicon channel, gate metal or fixed charge, and the layer was put at the interface by hand. The potentials have no explicit long-range electrostatics. PET-MAD's energies favour large dipoles more than r²SCAN's do, so it probably exaggerates differences between layers. The slab's free faces can set its gap. The melt's height is fixed by an assumed volume for each oxide, which the added thickness mostly repeats.", "note": "This is one small glass. Its step scatters from glass to glass by 0.6 to 1.2 V, depending on the layer, so only the mean of many is a prediction. A state's shares are as the DFT code divides it among the atoms, and another division would give other shares.", "zero_of_the_shifts": "The blank only adds HfO₂ to HfO₂, which should shift nothing, yet its vacuum step lies 0.26 ± 0.05 V from that of the stack with no layer, for an unknown cause. So the zero of these shifts is unsure by about that much, and those from the blank were mostly more negative than the measured ones.", "threshold_shift_of_all_cells_V": {"mean": -0.333, "standard_error": 0.068, "cells": 127, "mean_from_the_stack_with_no_layer": -0.069}, "r2SCAN": {"vacuum_step_hafnia_less_silica_eV": -2.118, "slab_gap_eV": 3.579, "highest_filled_state_shares": {"O": 0.87, "Si": 0.04, "Hf": 0.0, "Zr": 0.0, "Bi": 0.09}, "lowest_empty_state_shares": {"O": 0.41, "Si": 0.01, "Hf": 0.07, "Zr": 0.04, "Bi": 0.47}, "threshold_shift_V": 0.26, "largest_force_left_eV_per_angstrom": 0.091, "dopants": {"Bi": {"effective_coordination_number": 3.53, "oxygen_bond_angstrom": 2.173, "share_of_its_oxygens_on_Si": 0.43, "share_of_its_oxygens_on_Hf": 0.43}, "Zr": {"effective_coordination_number": 4.69, "oxygen_bond_angstrom": 2.055, "share_of_its_oxygens_on_Si": 0.31, "share_of_its_oxygens_on_Hf": 0.44}}, "Si_O_Si_bridges": 44, "oxygens_on_one_Si": 8, "O_O_bonds": 0}, "structure_from_the_learned_potentials": {"cell_angstrom": [10.5, 10.5, 30.0], "elements": "O O Si O Si O O O O O Si Si O O O O O O O Si O O Si O O O O O Si O O O O Si O Si O Si O O Si O O O Si O O O Si O Si Si Si Si Si O O O O O O O O O Si Si Si Si O Si O Si Hf O O O Hf Hf O O O O O O Hf Hf O O O O O O O O O O O O O O O Hf Hf O O Hf Hf O O Hf Hf O O O Hf O O Hf Hf Hf O Hf O O O O O Hf O O Hf Hf O Hf O O O O Hf Hf O O Hf Hf O O O Zr Bi Bi Bi O Zr O Bi O O O Zr Zr O O O O O O", "tags": "0001001101111000001110110011010100000101011001001011111111001111100000001122122121212221211112212222221121111222212211221121211222112111121211121111111111111111111111", "positions_angstrom": [[3.497, 2.172, 6.506], [4.709, 10.22, 8.833], [0.591, 2.062, 8.868], [7.703, 2.649, 9.794], [2.102, 1.363, 6.516], [1.678, 7.81, 5.408], [0.67, 1.571, 10.425], [7.656, 3.183, 12.434], [9.574, 1.588, 8.524], [8.288, 0.33, 10.716], [5.769, 5.279, 10.003], [7.595, 7.134, 11.605], [5.855, 4.07, 11.03], [1.025, 2.388, 5.85], [9.637, 4.157, 6.599], [4.038, 8.484, 6.06], [7.383, 0.137, 8.475], [5.687, 0.768, 6.666], [4.174, 7.607, 11.525], [8.001, 4.5, 13.344], [0.282, 5.532, 10.144], [10.448, 8.305, 9.141], [4.685, 1.06, 9.856], [6.434, 6.683, 10.548], [1.365, 6.654, 7.788], [8.922, 6.267, 8.219], [8.944, 7.075, 10.796], [2.272, 7.652, 10.048], [2.509, 8.99, 6.166], [8.162, 0.132, 17.061], [2.26, 10.498, 5.641], [3.372, 1.085, 10.759], [4.19, 7.248, 8.436], [8.236, 1.189, 9.343], [9.948, 6.637, 5.873], [6.011, 10.142, 7.807], [7.526, 5.428, 6.179], [3.769, 7.073, 10.043], [5.747, 3.474, 6.58], [2.713, 3.288, 12.221], [4.978, 2.168, 7.12], [7.545, 5.99, 12.775], [10.315, 2.816, 12.369], [4.911, 2.234, 8.763], [9.001, 5.64, 6.727], [6.983, 0.38, 13.163], [5.216, 6.1, 6.541], [1.629, 1.094, 8.064], [0.276, 1.312, 12.025], [0.963, 3.523, 8.228], [4.12, 7.815, 13.147], [9.84, 6.711, 9.52], [5.423, 0.2, 13.69], [3.054, 1.71, 12.255], [8.155, 10.23, 12.202], [4.156, 5.498, 10.042], [5.026, 6.715, 13.916], [1.699, 0.903, 12.732], [6.573, 4.87, 8.633], [2.074, 9.091, 7.718], [5.461, 0.202, 15.32], [5.854, 1.418, 10.977], [0.507, 4.318, 16.281], [9.705, 0.164, 12.635], [6.78, 2.777, 11.116], [6.244, 4.941, 7.026], [4.938, 7.596, 7.068], [1.471, 7.997, 8.714], [6.199, 8.6, 7.34], [1.042, 6.544, 6.189], [1.518, 5.007, 5.906], [0.704, 3.779, 6.625], [9.866, 9.038, 20.398], [4.502, 5.284, 21.001], [6.357, 6.582, 22.777], [9.857, 4.059, 22.587], [6.322, 4.376, 20.464], [8.107, 5.466, 23.069], [8.102, 9.346, 24.523], [8.205, 0.062, 20.875], [6.357, 4.057, 22.585], [8.132, 5.35, 20.943], [2.856, 6.581, 22.778], [7.06, 8.091, 15.51], [4.606, 5.467, 23.069], [1.105, 0.219, 23.055], [8.11, 6.907, 24.589], [8.938, 2.524, 17.523], [9.856, 1.338, 22.769], [4.616, 8.961, 17.282], [6.783, 8.231, 18.373], [9.929, 10.434, 18.881], [1.076, 7.84, 20.58], [4.604, 9.346, 24.527], [4.606, 6.906, 24.592], [1.122, 5.047, 20.82], [6.353, 9.31, 22.573], [4.604, 4.093, 24.538], [9.856, 6.584, 22.767], [4.604, 1.651, 24.584], [9.856, 9.312, 22.571], [6.357, 8.056, 24.159], [4.868, 7.229, 18.394], [2.845, 10.246, 18.914], [2.856, 9.307, 22.573], [8.209, 6.577, 18.715], [9.669, 4.045, 20.474], [10.239, 2.267, 19.916], [2.624, 2.205, 20.019], [1.105, 5.467, 23.068], [9.856, 8.054, 24.154], [1.107, 4.093, 24.54], [1.106, 1.65, 24.586], [1.224, 1.246, 17.217], [2.856, 8.056, 24.16], [2.855, 1.333, 22.767], [7.666, 8.65, 12.218], [4.458, 1.264, 19.3], [9.856, 2.8, 24.167], [6.356, 2.799, 24.165], [4.917, 6.08, 16.73], [1.162, 1.046, 19.223], [8.105, 4.092, 24.541], [8.062, 5.774, 16.851], [2.854, 4.057, 22.584], [4.87, 8.104, 20.33], [6.373, 0.411, 19.021], [4.604, 0.217, 23.053], [1.101, 6.905, 24.589], [6.356, 1.334, 22.771], [8.331, 1.294, 19.008], [2.976, 4.12, 20.389], [8.105, 1.65, 24.587], [2.92, 8.915, 20.467], [1.14, 10.352, 20.923], [7.775, 2.986, 20.039], [2.926, 7.406, 18.995], [1.104, 9.345, 24.526], [1.039, 6.547, 18.968], [8.106, 0.22, 23.054], [4.569, 0.015, 20.947], [6.299, 5.797, 19.079], [6.525, 9.276, 20.4], [2.856, 2.799, 24.163], [4.156, 1.516, 17.38], [1.569, 6.793, 16.737], [2.404, 4.832, 18.556], [6.55, 9.545, 16.673], [0.898, 4.549, 12.101], [0.769, 7.686, 14.883], [3.218, 10.461, 16.461], [8.114, 7.995, 20.494], [9.151, 3.912, 15.99], [2.62, 7.819, 13.824], [2.487, 4.848, 16.446], [7.173, 4.384, 14.761], [0.427, 9.575, 15.572], [4.913, 3.141, 19.728], [9.966, 0.749, 16.283], [6.348, 6.233, 15.366], [4.317, 1.338, 13.253], [9.506, 4.724, 13.895], [9.535, 2.126, 15.047], [4.798, 9.284, 13.273], [9.926, 7.766, 18.637], [9.845, 5.243, 18.899]]}, "structure_after_r2SCAN": {"cell_angstrom": [10.5, 10.5, 30.0], "elements": "O O Si O Si O O O O O Si Si O O O O O O O Si O O Si O O O O O Si O O O O Si O Si O Si O O Si O O O Si O O O Si O Si Si Si Si Si O O O O O O O O O Si Si Si Si O Si O Si Hf O O O Hf Hf O O O O O O Hf Hf O O O O O O O O O O O O O O O Hf Hf O O Hf Hf O O Hf Hf O O O Hf O O Hf Hf Hf O Hf O O O O O Hf O O Hf Hf O Hf O O O O Hf Hf O O Hf Hf O O O Zr Bi Bi Bi O Zr O Bi O O O Zr Zr O O O O O O", "tags": "0001001101111000001110110011010100000101011001001011111111001111100000001122122121212221211112212222221121111222212211221121211222112111121211121111111111111111111111", "positions_angstrom": [[3.497, 2.172, 6.506], [4.709, 10.22, 8.833], [0.591, 2.062, 8.868], [7.755, 2.651, 9.847], [2.102, 1.363, 6.516], [1.678, 7.81, 5.408], [0.73, 1.522, 10.397], [7.628, 3.292, 12.464], [9.574, 1.588, 8.524], [8.412, 0.274, 10.646], [5.782, 5.322, 10.004], [7.625, 7.214, 11.573], [5.855, 4.088, 11.004], [1.025, 2.388, 5.85], [9.637, 4.157, 6.599], [4.038, 8.484, 6.06], [7.383, 0.137, 8.475], [5.687, 0.768, 6.666], [4.325, 7.88, 11.401], [8.069, 4.63, 13.283], [0.317, 5.547, 10.06], [10.448, 8.305, 9.141], [4.696, 1.058, 9.848], [6.503, 6.714, 10.506], [1.365, 6.654, 7.788], [8.922, 6.267, 8.219], [9.005, 7.024, 10.841], [2.279, 7.674, 10.058], [2.509, 8.99, 6.166], [8.605, 0.699, 16.726], [2.26, 10.498, 5.641], [3.401, 1.081, 10.769], [4.19, 7.248, 8.436], [8.236, 1.189, 9.343], [9.948, 6.637, 5.873], [6.011, 10.142, 7.807], [7.526, 5.428, 6.179], [3.802, 7.17, 10.036], [5.747, 3.474, 6.58], [2.772, 3.44, 11.986], [4.978, 2.168, 7.12], [7.481, 6.128, 12.808], [10.314, 2.993, 12.124], [4.911, 2.234, 8.763], [9.001, 5.64, 6.727], [7.098, 0.54, 13.019], [5.216, 6.1, 6.541], [1.629, 1.094, 8.064], [0.328, 1.474, 11.992], [0.963, 3.523, 8.228], [4.248, 8.088, 13.024], [9.844, 6.723, 9.502], [5.528, 0.49, 13.515], [3.094, 1.888, 12.176], [8.266, 10.298, 12.155], [4.185, 5.6, 10.142], [5.238, 7.092, 13.819], [1.743, 1.148, 12.764], [6.573, 4.87, 8.633], [2.074, 9.091, 7.718], [5.714, 0.592, 15.124], [5.89, 1.426, 10.953], [0.999, 5.095, 15.685], [9.772, 0.318, 12.64], [6.792, 2.813, 11.128], [6.244, 4.941, 7.026], [4.938, 7.596, 7.068], [1.471, 7.997, 8.714], [6.199, 8.6, 7.34], [1.042, 6.544, 6.189], [1.518, 5.007, 5.906], [0.704, 3.779, 6.625], [10.41, 9.638, 20.057], [5.054, 5.886, 20.649], [6.907, 7.189, 22.435], [10.407, 4.666, 22.245], [6.872, 4.953, 20.132], [8.657, 6.074, 22.727], [8.653, 9.953, 24.181], [8.752, 0.67, 20.538], [6.907, 4.665, 22.243], [8.688, 5.942, 20.605], [3.407, 7.189, 22.437], [7.428, 8.55, 15.218], [5.156, 6.075, 22.727], [1.655, 0.826, 22.713], [8.66, 7.514, 24.247], [9.515, 3.095, 17.26], [10.406, 1.946, 22.427], [5.123, 9.471, 17.095], [7.328, 8.804, 18.082], [10.456, 11.026, 18.506], [1.603, 8.45, 20.272], [5.154, 9.954, 24.185], [5.157, 7.513, 24.25], [1.667, 5.652, 20.487], [6.904, 9.917, 22.232], [5.155, 4.7, 24.196], [10.407, 7.192, 22.425], [5.154, 2.258, 24.242], [10.407, 9.92, 22.23], [6.907, 8.664, 23.818], [5.408, 7.759, 18.156], [3.338, 10.8, 18.604], [3.407, 9.915, 22.231], [8.769, 7.154, 18.374], [10.213, 4.633, 20.135], [10.761, 2.836, 19.645], [3.163, 2.794, 19.7], [1.656, 6.074, 22.726], [10.407, 8.662, 23.812], [1.657, 4.7, 24.198], [1.656, 2.258, 24.244], [1.738, 1.842, 16.918], [3.407, 8.663, 23.818], [3.406, 1.941, 22.426], [7.743, 8.729, 12.177], [4.981, 1.858, 18.955], [10.407, 3.408, 23.825], [6.906, 3.407, 23.823], [5.378, 6.557, 16.529], [1.686, 1.661, 18.918], [8.655, 4.7, 24.2], [8.593, 6.381, 16.512], [3.405, 4.665, 22.242], [5.425, 8.695, 20.057], [6.889, 1.001, 18.703], [5.155, 0.825, 22.711], [1.652, 7.513, 24.247], [6.906, 1.941, 22.429], [8.835, 1.869, 18.696], [3.528, 4.706, 20.041], [8.656, 2.258, 24.246], [3.457, 9.492, 20.16], [1.664, 10.956, 20.595], [8.317, 3.582, 19.706], [3.488, 7.903, 18.794], [1.655, 9.953, 24.184], [1.585, 7.11, 18.677], [8.656, 0.828, 22.712], [5.092, 0.613, 20.61], [6.888, 6.363, 18.757], [7.064, 9.862, 20.068], [3.406, 3.407, 23.821], [4.604, 2.05, 17.067], [2.095, 7.38, 16.557], [2.9, 5.355, 18.211], [7.016, 10.05, 16.372], [0.956, 4.728, 11.999], [0.981, 8.084, 14.824], [3.638, 10.917, 16.247], [8.664, 8.606, 20.185], [9.661, 4.421, 15.714], [2.749, 7.926, 13.656], [3.024, 5.469, 16.083], [7.489, 4.624, 14.815], [0.925, 10.032, 15.437], [5.448, 3.733, 19.393], [10.486, 1.23, 16.053], [6.762, 6.659, 15.107], [4.403, 1.643, 13.172], [9.621, 5.003, 13.564], [10.125, 2.639, 14.823], [4.789, 9.61, 13.176], [10.472, 8.345, 18.332], [10.392, 5.799, 18.536]]}, "run_times": ["melt and quench of 2 cells with the learned potential PET-MAD, 64 runs (166 atoms): 2,964 to 5,564 s each on 4 vCPUs (AMD EPYC).", "r²SCAN relaxation, 128 runs (166 atoms): 110 to 725 s each on 16 vCPUs (AMD EPYC, Intel Xeon).", "HSE06 single point, 4 runs (166 atoms): 494 to 808 s each on 16 vCPUs (AMD EPYC, Intel Xeon)."]}